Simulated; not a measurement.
{"material": "amorphous Hf₀.₆Nb₀.₄O₂.₂ on 4H-SiC", "family": "amorphous insulators on GaN and silicon carbide", "design": {"channel": "4H-SiC", "host": "Hf", "guest": "Nb", "share": 0.4, "nitrogen": 0}, "what": "one cell of amorphous Hf₀.₆Nb₀.₄O₂.₂", "formula": "Hf18Nb12O66", "method": "Quenched from the melt with the learned potential PET-MAD, which also gave the vibrations, and relaxed with its cell in r²SCAN (our DFT code). The gap with vibrations is from one snapshot, so its difference from the gap at rest is noisy. A gap is at Γ. It passes over one filled level for every 20 anions, and up to as many empty ones that are spread over fewer than ten atoms. The optical permittivity is from r²SCAN in VASP.", "check_against_measurements": {"summary": "Barriers for holes were compared with 18 photoemission values from three groups, mostly of simple oxides on GaN. A change of insulator within one group's values was 0.63 eV off, against 1.03 eV for predicting no change, but among the metal oxides alone it was hardly better than predicting no change. Barriers for electrons failed the same check (1.6 eV off, no better than no change), and oxynitrides, the interface's own dipole and the other properties are unchecked.", "properties": {"barrier for holes": {"bar": "missed, with an error in a change of 0.63 eV, where 0.5 was allowed and predicting no change gives 1.03", "least_change_taken_as_resolved": "0.65 eV"}}, "failed": {"barrier for electrons": "an error in a change of 1.63 eV, against a bar of 0.50 and 1.60 for predicting no change"}}, "known_limit": "Against 12 measured cases on GaN and SiC, ten of this method's conduction edges were within about 0.8 eV, as often high as low. MgO's was about 3 eV too low, and that of an oxide of Al and Ti 1.5 eV too high. So a change in the barrier for electrons between insulators was no better than predicting none.", "caveats": ["By our own rule, a cell is partly crystallised if its cations' strongest Bragg peak is over half a perfect crystal's. Glassy ones have 0.15 to 0.4 of it, and some lie between.", "The hybrid's gaps of these glasses can miss those of real films by about 2 eV either way. Silica's is 9.9 eV against a measured 8.9 (Afanas'ev and Stesmans, 2000), and MgO's barriers on GaN are 2.3 eV for holes and 0.1 for electrons, against a measured 1.2 and 2.8 (Supardan and colleagues, 2019)."], "quench_ps": 13.8, "partly_crystallised": false, "density_g_cm3": 5.724, "optical_permittivity_zz": 3.685, "gap_ev": {"r2scan": 3.669, "hse06": 4.73, "dielectric_dependent_pbe0": 5.696, "dielectric_dependent_pbe0_with_vibrations": 5.424}, "cations": {"Hf": {"anions_around": 6.111, "median_bond_angstrom": 2.101}, "Nb": {"anions_around": 5.417, "median_bond_angstrom": 1.945}}, "largest_force_left_ev_angstrom": 0.046, "structure_from_learned_potential": {"lattice_angstrom": [[11.755, 0.0, 0.0], [0.0, 11.755, 0.0], [0.0, 0.0, 11.755]], "sites_fractional": [["O", 0.3507, 0.9556, 0.3009], ["Nb", 0.3631, 0.8859, 0.445], ["O", 0.1513, 0.8465, 0.7091], ["O", 0.3259, 0.3775, 0.6573], ["Hf", 0.9846, 0.4785, 0.1335], ["Nb", 0.542, 0.3833, 0.9746], ["O", 0.6129, 0.3746, 0.2391], ["O", 0.5538, 0.1633, 0.2995], ["O", 0.7245, 0.0909, 0.0336], ["O", 0.5469, 0.4303, 0.8255], ["Hf", 0.9311, 0.9814, 0.2691], ["O", 0.2686, 0.7606, 0.4029], ["Nb", 0.2934, 0.9222, 0.7019], ["O", 0.6994, 0.7993, 0.3085], ["O", 0.8742, 0.9201, 0.8707], ["Hf", 0.2555, 0.9596, 0.9678], ["Hf", 0.1344, 0.7265, 0.2822], ["O", 0.5838, 0.5131, 0.0529], ["Hf", 0.3384, 0.2237, 0.0045], ["O", 0.0977, 0.34, 0.7521], ["O", 0.5222, 0.2212, 0.0329], ["Hf", 0.8527, 0.0995, 0.5695], ["O", 0.9992, 0.6493, 0.1949], ["O", 0.7835, 0.0872, 0.7275], ["O", 0.9467, 0.4351, 0.2908], ["O", 0.268, 0.0742, 0.7334], ["O", 0.7681, 0.044, 0.2886], ["O", 0.3947, 0.6008, 0.7456], ["O", 0.3456, 0.5294, 0.4941], ["O", 0.1777, 0.1241, 0.3471], ["Hf", 0.2035, 0.0125, 0.2249], ["O", 0.0787, 0.4441, 0.5348], ["O", 0.0955, 0.8952, 0.2868], ["O", 0.757, 0.588, 0.1929], ["O", 0.2363, 0.8773, 0.1054], ["O", 0.1939, 0.2316, 0.5667], ["O", 0.8592, 0.3779, 0.789], ["O", 0.7554, 0.9523, 0.5091], ["O", 0.1419, 0.4706, 0.0873], ["Nb", 0.7825, 0.0445, 0.8793], ["Hf", 0.2468, 0.386, 0.4881], ["Hf", 0.55, 0.8352, 0.2662], ["O", 0.2066, 0.4063, 0.3259], ["O", 0.0238, 0.0701, 0.1566], ["O", 0.6221, 0.5532, 0.389], ["Nb", 0.6113, 0.5341, 0.2152], ["O", 0.8775, 0.489, 0.0016], ["Hf", 0.0511, 0.152, 0.0072], ["Nb", 0.8227, 0.8093, 0.5135], ["O", 0.4018, 0.3054, 0.4308], ["O", 0.2342, 0.9662, 0.5199], ["O", 0.3995, 0.0585, 0.975], ["O", 0.9153, 0.8287, 0.6364], ["O", 0.4327, 0.4754, 0.2688], ["O", 0.3858, 0.4017, 0.0313], ["Nb", 0.7044, 0.5623, 0.5226], ["Hf", 0.8444, 0.7289, 0.2488], ["O", 0.9311, 0.2454, 0.5683], ["O", 0.9775, 0.3052, 0.0569], ["O", 0.3345, 0.8713, 0.8453], ["Hf", 0.969, 0.5235, 0.4274], ["O", 0.5527, 0.9425, 0.1292], ["O", 0.4148, 0.8856, 0.6042], ["O", 0.0748, 0.6496, 0.4123], ["O", 0.5381, 0.9572, 0.4022], ["O", 0.8368, 0.6453, 0.4207], ["Hf", 0.1213, 0.0947, 0.4985], ["O", 0.4746, 0.7611, 0.412], ["O", 0.9116, 0.8353, 0.3789], ["O", 0.8763, 0.864, 0.161], ["O", 0.7073, 0.1672, 0.4984], ["O", 0.5126, 0.6723, 0.2193], ["O", 0.3484, 0.2719, 0.1908], ["Nb", 0.4495, 0.4757, 0.6989], ["O", 0.22, 0.1051, 0.0794], ["Hf", 0.3858, 0.6226, 0.3628], ["O", 0.0137, 0.0484, 0.6504], ["Nb", 0.5687, 0.0551, 0.0187], ["O", 0.7035, 0.3259, 0.975], ["O", 0.901, 0.1642, 0.9129], ["O", 0.0959, 0.998, 0.9034], ["O", 0.5874, 0.4957, 0.6087], ["Nb", 0.6524, 0.0706, 0.3881], ["Hf", 0.0119, 0.9249, 0.7579], ["Nb", 0.4687, 0.3001, 0.2925], ["Hf", 0.277, 0.4504, 0.1797], ["O", 0.8455, 0.4802, 0.5566], ["Hf", 0.9697, 0.3743, 0.657], ["O", 0.3807, 0.271, 0.8476], ["O", 0.2649, 0.6199, 0.234], ["O", 0.182, 0.2264, 0.9194], ["O", 0.9611, 0.0596, 0.4323], ["Hf", 0.2406, 0.2503, 0.7497], ["O", 0.7035, 0.7102, 0.5798], ["Nb", 0.8545, 0.3438, 0.9415], ["O", 0.618, 0.999, 0.8777]]}, "structure_after_r2scan": {"lattice_angstrom": [[11.206, 0.59, -0.071], [0.59, 11.898, -0.186], [-0.071, -0.186, 11.748]], "sites_fractional": [["O", 0.3585, 0.9249, 0.2975], ["Nb", 0.3753, 0.8814, 0.4559], ["O", 0.1814, 0.8477, 0.7209], ["O", 0.3257, 0.3923, 0.6645], ["Hf", 0.9431, 0.4507, 0.1377], ["Nb", 0.4968, 0.3888, 0.9437], ["O", 0.6322, 0.368, 0.2438], ["O", 0.554, 0.1467, 0.2664], ["O", 0.7409, 0.1002, 0.0414], ["O", 0.4845, 0.4782, 0.8201], ["Hf", 0.9377, 0.9608, 0.2604], ["O", 0.278, 0.7558, 0.4359], ["Nb", 0.3209, 0.9207, 0.7095], ["O", 0.6936, 0.8036, 0.2968], ["O", 0.8673, 0.9291, 0.8591], ["Hf", 0.2789, 0.9848, 0.9578], ["Hf", 0.1198, 0.727, 0.3428], ["O", 0.572, 0.4905, 0.0514], ["Hf", 0.3162, 0.2429, 0.0285], ["O", 0.0974, 0.3409, 0.7538], ["O", 0.5096, 0.2465, 0.0756], ["Hf", 0.8504, 0.0944, 0.5628], ["O", 0.0083, 0.6131, 0.2522], ["O", 0.7644, 0.1001, 0.7155], ["O", 0.9333, 0.4068, 0.2938], ["O", 0.2858, 0.0741, 0.7492], ["O", 0.7657, 0.0225, 0.2797], ["O", 0.365, 0.6571, 0.6961], ["O", 0.3701, 0.5183, 0.4972], ["O", 0.1854, 0.1176, 0.352], ["Hf", 0.2065, 0.0059, 0.2203], ["O", 0.0876, 0.4271, 0.5394], ["O", 0.1142, 0.8894, 0.2878], ["O", 0.7696, 0.5708, 0.1845], ["O", 0.2743, 0.9008, 0.0896], ["O", 0.2219, 0.2249, 0.5716], ["O", 0.8453, 0.3759, 0.7691], ["O", 0.7695, 0.9462, 0.5063], ["O", 0.1114, 0.4481, 0.0974], ["Nb", 0.7686, 0.0596, 0.8677], ["Hf", 0.2655, 0.3739, 0.4953], ["Hf", 0.5307, 0.834, 0.2494], ["O", 0.1842, 0.439, 0.3486], ["O", 0.0192, 0.0517, 0.1497], ["O", 0.6106, 0.5546, 0.3847], ["Nb", 0.6134, 0.5216, 0.2011], ["O", 0.8361, 0.4729, 0.9901], ["Hf", 0.0418, 0.1458, 0.0088], ["Nb", 0.8425, 0.7977, 0.5173], ["O", 0.4207, 0.3003, 0.4104], ["O", 0.243, 0.9702, 0.5344], ["O", 0.4053, 0.0871, 0.9962], ["O", 0.9366, 0.815, 0.6415], ["O", 0.4332, 0.4752, 0.2582], ["O", 0.3512, 0.4218, 0.0342], ["Nb", 0.7086, 0.572, 0.5136], ["Hf", 0.8432, 0.7159, 0.2478], ["O", 0.9585, 0.2237, 0.559], ["O", 0.9442, 0.2942, 0.0562], ["O", 0.3782, 0.8816, 0.8522], ["Hf", 0.9966, 0.5115, 0.4111], ["O", 0.562, 0.9497, 0.132], ["O", 0.4467, 0.8804, 0.6069], ["O", 0.073, 0.6488, 0.4719], ["O", 0.532, 0.9608, 0.4071], ["O", 0.8382, 0.6414, 0.4154], ["Hf", 0.1188, 0.1032, 0.4999], ["O", 0.4926, 0.7566, 0.4089], ["O", 0.9326, 0.8156, 0.3741], ["O", 0.8984, 0.8334, 0.1573], ["O", 0.6997, 0.1648, 0.482], ["O", 0.5092, 0.6688, 0.2098], ["O", 0.3198, 0.2968, 0.2009], ["Nb", 0.4287, 0.5233, 0.6649], ["O", 0.2082, 0.126, 0.0965], ["Hf", 0.4049, 0.6203, 0.368], ["O", 0.0125, 0.0346, 0.6505], ["Nb", 0.5791, 0.0817, 0.0535], ["O", 0.6621, 0.3103, 0.9167], ["O", 0.8939, 0.1687, 0.8943], ["O", 0.0989, 0.001, 0.9055], ["O", 0.5937, 0.5287, 0.6142], ["Nb", 0.6466, 0.0601, 0.3794], ["Hf", 0.0222, 0.9202, 0.7605], ["Nb", 0.4799, 0.3007, 0.2656], ["Hf", 0.2501, 0.4703, 0.1927], ["O", 0.8516, 0.4734, 0.5398], ["Hf", 0.9688, 0.365, 0.6434], ["O", 0.3923, 0.2807, 0.868], ["O", 0.2572, 0.6321, 0.2571], ["O", 0.1798, 0.2166, 0.9161], ["O", 0.9647, 0.0452, 0.4259], ["Hf", 0.2528, 0.2544, 0.7517], ["O", 0.7169, 0.7188, 0.5796], ["Nb", 0.824, 0.3369, 0.9165], ["O", 0.6059, 0.0344, 0.8952]]}, "run_times": ["r²SCAN and HSE06 on the channel's crystal in our DFT code (8 atoms): 8 s on 16 vCPUs (Intel Xeon).", "melt, quench and vibrations of the glass with PET-MAD, 6 runs (96 atoms): 1,964 to 2,461 s each on 4 vCPUs (AMD EPYC).", "r²SCAN relaxation of the glass in our DFT code, 6 runs (96 atoms): 124 to 821 s each on 16 vCPUs (AMD EPYC).", "levels of the glass in our DFT code, once with HSE06 and twice with dielectric-dependent PBE0, 6 runs (96 atoms): 454 to 756 s each on 16 vCPUs (AMD EPYC, Intel Xeon).", "melt and quench of the insulator on the channel with PET-MAD, 10 runs (276 atoms): 1,197 to 3,746 s each on 16 vCPUs (AMD EPYC, Intel Xeon).", "r²SCAN relaxation of the stack in our DFT code, 10 runs (372 atoms): 274 to 1,148 s each on 16 vCPUs (AMD EPYC, Intel Xeon)."]}